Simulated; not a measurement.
{"formula": "Na(H3PO4)(HSO4)", "space_group": "P2_1", "property": "refractive index and optical absorption", "method": {"name": "r²SCAN+rVV10 by independent particles, moved to HSE06's gap, without excitons, local fields, phonons or spin–orbit coupling", "program": "dft", "known_error": "In our tests on 54 crystals with direct gaps over 1.2 eV, it missed the refractive index measured below the gap by 3% on average, while Abbe numbers were about a quarter too high, and absorption near the edge was often only half the measured."}, "notes": ["Local fields would lower the index and the absorption most for light polarised perpendicular to its layers. In our tests on four layered semiconductors, that index less the one within the layers was 0.2 to 0.6 too high, so a large birefringence may be half the real one, and a small one many times too small or of the wrong sign.", "The onsets share the error of HSE06's gap. In our tests on 19 crystals other than halides to which it gave over 6 eV, HSE06 missed the measured gap, mostly an edge of absorption, by 0.65 eV on average, and was usually too narrow.", "The remaining notes are on the crystal's structure and ground state.", "The gap in r²SCAN+rVV10 is typically 20 to 30% too narrow, by our tests."], "values": {"refractive_index_at_long_wavelengths": 1.53, "electronic_permittivity": 2.33, "refractive_index_at_589_nm": 1.54, "refractive_index_at_589_nm_by_polarisation": {"at 34° from c": 1.51, "along b": 1.54, "at 28° from a": 1.56}, "birefringence_at_long_wavelengths": 0.048, "birefringence_at_589_nm": 0.049, "abbe_number": 91, "onset_of_direct_absorption_at_1_per_μm_eV": 9.03, "onset_above_band_gap_eV": 1.18, "onset_of_direct_absorption_at_10_per_μm_eV": 9.79, "direct_absorption_at_589_nm_per_μm": 0, "efficiency_of_an_ideal_solar_cell_0.5_μm_thick_by_direct_absorption_percent": 0.0}, "structure": {"cell": {"a": 5.416, "b": 6.71, "c": 8.483, "beta": 96.43}, "sites": [["Na", "2a", 0.0133, 0, 0.4461], ["H", "2a", 0.0884, 0.6398, 0.927], ["H", "2a", 0.1552, 0.5504, 0.2476], ["H", "2a", 0.4325, 0.0427, 0.868], ["H", "2a", 0.4556, 0.516, 0.7761], ["P", "2a", 0.1235, 0.251, 0.8803], ["S", "2a", 0.4588, 0.2676, 0.3613], ["O", "2a", 0.0105, 0.6374, 0.2664], ["O", "2a", 0.0466, 0.7643, 0.9853], ["O", "2a", 0.1799, 0.4596, 0.8286], ["O", "2a", 0.2862, 0.2766, 0.4802], ["O", "2a", 0.2798, 0.7684, 0.5791], ["O", "2a", 0.3622, 0.1361, 0.9429], ["O", "2a", 0.3999, 0.0609, 0.2801], ["O", "2a", 0.3999, 0.4234, 0.2396]], "relaxed_in": "r²SCAN+rVV10", "starting_structure": "a calculated one from the Materials Project"}, "ground_state": {"method": "r²SCAN+rVV10", "program": "dft", "energy_above_hull_meV_per_atom": 0, "magnetic_order": "none"}, "notes_on_the_results": {"notes": ["Every transition is moved up by 1.32 eV, which makes the least direct gap 7.85 eV, as in HSE06. That is also its band gap.", "The transition across r²SCAN+rVV10's least direct gap, at Γ, is forbidden or nearly so: its Kane energy 2|p|²/m is under 0.01 eV. The first transition at that point whose mean Kane energy is 1 eV or more lies 1.58 eV higher.", "Direct absorption that is under 1 per μm, but can still matter in a thick piece, begins at the least direct gap of 7.85 eV.", "Some polarisation reaches 1 per μm at 8.85 eV, and at 9.21 eV all of them do, a spread of 0.36 eV. The first polarisation lies at 29° from a and the last at 33° from c, 88° apart.", "Up to 15 eV, the mean ε₂, smoothed, has a peak of 3.2 at 11.7 eV."]}, "run_times": {"this_property": ["HSE06 single point with band energies (30 atoms, 24 k-points, bands at 4 k-points): 36 s on 16 vCPUs (AMD EPYC).", "r²SCAN+rVV10 single point with independent-particle optics, 2 runs (30 atoms, 60 k-points): 22 s (1 k-point for the optics, 58 empty bands) and 2.8 min (83 empty bands) on 16 vCPUs (AMD EPYC).", "Together these used 60 vCPU-minutes."]}}